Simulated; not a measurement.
{"formula": "IrSiS", "space_group": "P2_1", "property": "second-order optical susceptibility", "method": {"name": "r²SCAN perturbation theory to third order, for the electrons at low frequency with the ions held", "program": "The DFT code, with our own scripts for the figures over directions", "known_error": "In our tests on CdTe, ZnGeP₂, GaAs and ZnO, whose gaps in r²SCAN are under 1.5 eV, the largest entries were 1.2, 1.2, 1.35 and 3.2 times those measured with infrared light (ZnO's by Zu et al., arXiv:2304.14532), and a smaller entry was far rougher."}, "notes": ["The response has local fields but no excitons, and keeps r²SCAN's own gap, which is about 1.1 eV on its k-mesh, though a mesh can miss the band edges.", "d is half of χ⁽²⁾, in Voigt's notation with x along a, y along b and z normal to both. Symmetry, and Kleinman's at low frequency, gives the entries that aren't listed, and all change sign in the inverted crystal.", "A powder's d is Kurtz and Perry's root mean square over orientations, which ignores phase matching. The largest d is a size, without its sign.", "The values leave out spin–orbit coupling."], "structure": {"cell": {"a": 5.876, "b": 5.864, "c": 5.974, "beta": 112.9}, "sites": [["Ir", "2a", 0.2221, 0, 0.4557], ["Ir", "2a", 0.2284, 0.5012, 0.956], ["Si", "2a", 0.162, 0.8666, 0.0631], ["Si", "2a", 0.3447, 0.3718, 0.3783], ["S", "2a", 0.1656, 0.6138, 0.5585], ["S", "2a", 0.3459, 0.1054, 0.877]], "relaxed_in": "r²SCAN", "starting_structure": "a calculated one from the Alexandria database"}, "values": {"powder_d_pm_per_V": 57.1, "largest_d_with_pump_and_harmonic_polarised_alike_pm_per_V": 127, "light_polarised_for_that_d": "along b", "d_pm_per_V": {"d22": 127, "d16": 17.7, "d23": -4.71, "d14": 1.75}, "refractive_indices_for_light_polarised": {"at θ = 87° from z and φ = 0° from x": 3.726, "along b": 3.729, "at θ = 3° from z and φ = 180° from x": 3.8}, "miller_ratio_pm_per_V": 0.026}, "ground_state": {"method": "r²SCAN", "program": "dft", "energy_above_hull_meV_per_atom": 41, "magnetic_order": "none"}, "notes_on_the_results": {"notes": ["Miller's ratio is the powder's d over the cube of the mean linear susceptibility. The run bounds its own numerical error at 0.15 pm/V in an entry of d.", "The remaining notes are on the crystal's structure and ground state.", "The crystal lies 41 meV per atom above another structure of this formula, one built by analogy with a form of IrSiTe, in space group P2_1/c.", "At its size, the gap in r²SCAN is typically 20 to 40% too narrow, by our tests, and can be under half the real one."]}, "run_times": {"this_property": ["r²SCAN DFPT Raman tensors and χ⁽²⁾ with their ground state (12 atoms, 4×4×4 k-mesh, 7×7×7 k-mesh for the density and further k-points of its own for the field's response): 7.4 min on 16 vCPUs (Intel Xeon)."]}}